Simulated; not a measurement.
{"material": "amorphous Si₈₂N₁₂O₆ at 2.374 g/cm³", "family": "covalent amorphous films", "design": {"base": "Si", "second": "O", "second_percent": 6, "third": "N", "third_percent": 12, "fourth": null, "fourth_percent": 0, "packing": 97}, "nominal_atomic_percent": {"N": 12.0, "O": 6.0, "Si": 82.0}, "method": "One cell of this glass, which learned potentials quenched from the melt and DFT then relaxed. One cell's values scatter about the glass's. Springs hindered gas molecules from forming while it was hot, and where there is Si they also hinder any O from bonding to C or H. The density is an input. So fast a quench leaves far more dangling bonds than a real film has, and the composition may really crystallise or unmix. VASP then calculated the cells in r²SCAN+rVV10 at one k-point, without spin. A cell counts as relaxed if no force is over 0.15 eV/Å. A learned potential proposes how the ions follow a strain or a field, and directions in which it slides are pinned. That can leave one cell's modulus a fifth too high. The moduli are Voigt's averages, an upper bound. Neighbours are counted within 0.4 Å of the sum of their covalent radii but not across four-membered rings, and their means are over the atoms other than hydrogen. The mean bond length averages each kind of bond's median, and leaves out bonds to hydrogen. The formation energy is from the elements' crystals and molecules, whose runs had their own cutoff and k-meshes, with no correction. The electrons' responses are plain r²SCAN's. The spectrum is of independent electrons on a finer mesh, with the empty bands raised by HSE06's shift. The index is at 633 nm, from ε∞ in a finite field, with that spectrum's dispersion. A defect's absorption can pull a cell's index below √ε∞.", "check_against_measurements": {"summary": "Against measurements on deposited films, at their measured densities, this method's mean error, and its root-mean-square error in a change, were: Young's modulus 15% high and 31% (9 cases, and 4 with no value); index 31% high and 76% (10 cases, and 7 with no value); dielectric constant κ 4% low and 23% (13 cases, and 1 with no value). Over amorphous materials of all sorts, they were 1% high and 2% for 50 bond lengths, and 1% high and 13% for 53 coordination numbers. The index did no better than predicting no change. No formation energy or thermal conductivity was compared.", "properties": {"Young's modulus": {"bar": "missed, with an error in a change of 31%, against a bar of 22% and 143% for predicting no change", "least_change_taken_as_resolved": "37%"}, "dielectric constant κ": {"bar": "missed, with an error in a change of 23%, against a bar of 15% and 40% for predicting no change", "least_change_taken_as_resolved": "27%"}, "mean bond length": {"bar": "missed, with an error in a change of 2.7% among films, against a bar of 2% and 22% for predicting no change", "least_change_taken_as_resolved": "4%"}, "mean coordination number": {"bar": "missed, with an error in a change of 13% (15% among films), against a bar of 10% and 69% for predicting no change", "least_change_taken_as_resolved": "17%"}}, "failed": {"refractive index": "an error in a change of 76%, against a bar of 3.5% and 18% for predicting no change"}}, "atoms_in_the_cell": {"N": 12, "O": 6, "Si": 82}, "density_g_per_cm3": 2.374, "youngs_modulus_gpa": 119.652, "mean_coordination": 3.8, "mean_bond_length_angstrom": 2.198, "formation_energy_ev_per_atom": -0.218, "pressure_gpa": -0.711, "static_dielectric_constant": 14.795, "refractive_index": 3.745, "bulk_modulus_gpa": 77.085, "shear_modulus_gpa": 48.196, "electronic_dielectric_constant": 12.627, "hse06_gap_between_levels_at_gamma_ev": 0.696, "failures": [], "structure_from_the_learned_potential": {"cubic_cell_side_angstrom": 12.154, "positions_angstrom": {"N": [[3.187, 8.314, 0.473], [5.511, 10.936, 4.625], [6.779, 1.42, 5.164], [7.603, 11.302, 6.463], [9.26, 1.344, 6.48], [4.962, 6.44, 1.315], [5.568, 8.211, 3.455], [4.936, 0.281, 6.898], [3.077, 6.824, 3.129], [6.945, 8.717, 5.761], [7.612, 9.993, 3.078], [5.83, 9.203, 0.979]], "O": [[8.819, 4.981, 9.293], [10.519, 2.929, 9.052], [11.17, 5.99, 9.784], [9.941, 4.436, 11.581], [8.303, 3.495, 7.319], [10.715, 4.897, 7.458]], "Si": [[3.054, 3.349, 11.848], [6.93, 10.431, 1.498], [11.413, 8.097, 7.357], [2.777, 1.239, 10.859], [4.26, 9.672, 0.433], [10.423, 8.667, 0.046], [1.04, 1.076, 9.258], [9.824, 5.79, 2.501], [10.196, 2.344, 5.354], [7.209, 6.956, 6.032], [7.659, 1.039, 3.521], [7.914, 6.405, 1.292], [4.916, 0.616, 10.165], [9.778, 0.01, 1.353], [4.492, 10.406, 10.268], [11.464, 7.118, 1.484], [7.559, 8.032, 9.652], [7.693, 2.008, 6.84], [6.283, 1.686, 11.844], [6.025, 5.042, 1.188], [3.015, 10.889, 2.049], [8.365, 11.46, 10.368], [3.956, 11.651, 4.073], [2.849, 8.836, 9.422], [9.939, 11.017, 8.784], [1.656, 1.652, 6.972], [2.047, 5.368, 8.598], [9.733, 5.615, 10.505], [11.885, 6.036, 8.297], [6.064, 0.616, 1.781], [5.654, 5.484, 5.136], [11.821, 2.743, 10.166], [3.24, 6.809, 1.391], [6.427, 9.465, 4.261], [8.869, 10.382, 0.224], [8.623, 1.27, 11.776], [5.49, 1.59, 7.959], [4.78, 3.745, 6.734], [6.61, 10.091, 9.36], [1.358, 4.497, 10.729], [2.037, 10.221, 6.232], [2.4, 3.879, 6.797], [6.696, 4.215, 3.425], [10.743, 8.263, 5.112], [10.38, 10.57, 5.013], [1.868, 8.282, 11.475], [6.038, 7.712, 1.849], [5.488, 2.644, 4.674], [0.102, 9.937, 11.47], [1.752, 6.874, 4.28], [10.366, 2.9, 12.038], [1.006, 4.756, 5.021], [4.379, 7.228, 4.226], [6.238, 6.643, 8.284], [1.953, 0.485, 0.816], [0.654, 3.104, 3.358], [8.846, 2.962, 3.501], [0.126, 8.187, 3.353], [12.038, 11.541, 1.005], [0.851, 10.299, 2.713], [2.437, 2.51, 1.887], [5.354, 3.837, 11.431], [9.322, 8.809, 8.245], [0.437, 11.264, 4.754], [8.865, 11.225, 3.365], [7.457, 9.686, 7.117], [1.172, 6.217, 0.215], [5.1, 4.774, 9.067], [10.853, 4.652, 5.713], [8.689, 7.32, 11.478], [4.279, 1.547, 3.026], [3.722, 7.128, 8.063], [9.291, 11.779, 6.683], [10.669, 3.544, 2.194], [9.539, 3.959, 8.288], [3.285, 0.032, 6.299], [9.399, 6.353, 4.856], [6.186, 11.991, 5.8], [0.225, 1.436, 5.039], [3.022, 8.051, 5.928], [12.146, 11.125, 9.444], [0.996, 9.52, 8.141]]}}, "structure_relaxed_by_dft": {"cubic_cell_side_angstrom": 12.154, "positions_angstrom": {"N": [[3.201, 8.287, 0.498], [5.525, 10.936, 4.595], [6.777, 1.422, 5.159], [7.603, 11.319, 6.488], [9.247, 1.335, 6.443], [4.959, 6.424, 1.342], [5.576, 8.216, 3.455], [4.919, 0.258, 6.855], [3.109, 6.822, 3.179], [6.998, 8.744, 5.732], [7.638, 9.989, 3.06], [5.851, 9.184, 0.977]], "O": [[8.775, 4.944, 9.304], [10.511, 2.944, 9.033], [11.116, 5.986, 9.765], [9.944, 4.446, 11.586], [8.268, 3.461, 7.308], [10.636, 4.913, 7.437]], "Si": [[3.023, 3.359, 11.831], [6.954, 10.424, 1.475], [11.386, 8.111, 7.364], [2.765, 1.248, 10.832], [4.274, 9.648, 0.441], [10.425, 8.663, 0.034], [1.041, 1.084, 9.219], [9.845, 5.786, 2.49], [10.188, 2.349, 5.343], [7.319, 6.989, 6.025], [7.659, 1.036, 3.524], [7.913, 6.385, 1.303], [4.906, 0.613, 10.156], [9.792, 0.047, 1.377], [4.468, 10.4, 10.267], [11.474, 7.136, 1.502], [7.619, 8.072, 9.671], [7.667, 1.957, 6.834], [6.278, 1.702, 11.836], [6.024, 5.026, 1.218], [3.023, 10.889, 2.022], [8.353, 11.486, 10.373], [3.955, 11.63, 4.031], [2.841, 8.796, 9.429], [9.948, 11.071, 8.794], [1.654, 1.64, 6.925], [1.908, 5.38, 8.565], [9.691, 5.61, 10.504], [11.802, 6.037, 8.269], [6.063, 0.592, 1.761], [5.749, 5.498, 5.209], [11.811, 2.75, 10.144], [3.245, 6.797, 1.439], [6.446, 9.47, 4.241], [8.906, 10.412, 0.216], [8.619, 1.292, 11.76], [5.436, 1.576, 7.921], [4.787, 3.794, 6.829], [6.601, 10.086, 9.378], [1.325, 4.521, 10.717], [2.052, 10.168, 6.248], [2.388, 3.874, 6.806], [6.695, 4.199, 3.467], [10.765, 8.259, 5.106], [10.39, 10.562, 5.016], [1.876, 8.281, 11.492], [6.042, 7.698, 1.862], [5.433, 2.64, 4.685], [0.103, 9.931, 11.453], [1.783, 6.879, 4.333], [10.353, 2.906, 12.027], [0.995, 4.764, 5.032], [4.431, 7.208, 4.275], [6.322, 6.737, 8.238], [1.952, 0.47, 0.795], [0.666, 3.107, 3.35], [8.839, 2.965, 3.475], [0.169, 8.177, 3.374], [12.028, 11.519, 1.002], [0.878, 10.281, 2.703], [2.439, 2.505, 1.871], [5.318, 3.865, 11.429], [9.333, 8.864, 8.263], [0.46, 11.238, 4.748], [8.872, 11.234, 3.372], [7.444, 9.694, 7.124], [1.16, 6.225, 0.227], [5.105, 4.985, 9.104], [10.826, 4.663, 5.692], [8.687, 7.318, 11.503], [4.274, 1.537, 3.009], [3.744, 7.009, 8.201], [9.303, 11.776, 6.677], [10.681, 3.526, 2.182], [9.488, 3.946, 8.274], [3.272, 12.138, 6.263], [9.401, 6.365, 4.81], [6.194, 11.981, 5.783], [0.21, 1.42, 5.007], [3.081, 7.991, 6.015], [0.0, 11.135, 9.439], [0.988, 9.503, 8.152]]}}, "run_times": ["melt and quenches on learned NEPs in LAMMPS, and an anneal on PET-MAD-S 1.6, 6 runs (100 atoms): 4,284 to 5,657 s each on 4 vCPUs (AMD EPYC).", "r²SCAN+rVV10 relaxation in VASP, 6 runs (100 atoms): 485 to 2,150 s each on 16 vCPUs (AMD EPYC).", "r²SCAN response to a field in VASP, 2 runs (100 atoms): 1,796 to 2,645 s each on 16 vCPUs (AMD EPYC, Intel Xeon).", "r²SCAN+rVV10 force constants in VASP, 2 runs (100 atoms): 758 to 981 s each on 16 vCPUs (AMD EPYC, Intel Xeon).", "r²SCAN+rVV10 elastic constants in VASP, 6 runs (100 atoms): 976 to 1,492 s each on 16 vCPUs (AMD EPYC, Intel Xeon).", "HSE06 levels in VASP, 4 runs (100 atoms): 120 to 291 s each on 16 vCPUs (AMD EPYC).", "r²SCAN optical spectrum in VASP, 4 runs (100 atoms): 714 to 886 s each on 16 vCPUs (AMD EPYC).", "r²SCAN response to a field in VASP, with no result, 2 runs: 98 to 108 s each on 16 vCPUs (AMD EPYC)."]}